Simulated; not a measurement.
{"formula": "Y4Cu3O4S4", "space_group": "I-42m", "property": "electric field gradients and quadrupole couplings", "method": {"name": "r²SCAN", "program": "dft", "known_error": "In our tests on 74 crystals, 83 quadrupole couplings of various elements lay typically 10% from the measured ones, and within 25% four times in five, though small ones can be far off."}, "notes": ["The gradients are for atoms at rest. Vzz is the tensor's principal value of largest size. A coupling is the size of eQVzz/h, for the isotope's tabulated quadrupole moment Q (Stone, IAEA, INDC(NDS)-0833, 2021). A site's number counts its element's sites in the structure's order."], "caution": "Some of these results are doubtful; see the notes after them.", "structure": {"cell": {"a": 5.374, "c": 16.507}, "sites": [["Y", "8i", 0.2475, 0.2475, 0.1809], ["Cu", "2a", 0, 0, 0], ["Cu", "4c", 0, 0.5, 0], ["O", "4d", 0, 0.5, 0.25], ["O", "4e", 0, 0, 0.2519], ["S", "8i", 0.2508, 0.2508, 0.4164]], "relaxed_in": "r²SCAN", "starting_structure": "a guess, made by putting other elements into another crystal's structure, and relaxing or resizing it with learned potentials"}, "values": {"sites": {"Y": {"Vzz_1e21_V_per_m2": 6.6, "asymmetry": 0.09}, "Cu1": {"Vzz_1e21_V_per_m2": 1.15, "asymmetry": 0.0, "Vzz_axis": "along c", "isotope": "63Cu", "quadrupole_coupling_size_MHz": 6.11, "highest_NQR_line_MHz": 3.06}, "Cu2": {"Vzz_1e21_V_per_m2": 2.34, "asymmetry": 0.63, "Vzz_axis": "along c", "isotope": "63Cu", "quadrupole_coupling_size_MHz": 12.5, "highest_NQR_line_MHz": 6.63}, "O1": {"Vzz_1e21_V_per_m2": 1.57, "asymmetry": 0.0, "isotope": "17O", "quadrupole_coupling_size_MHz": 0.97, "highest_NQR_line_MHz": 0.291}, "O2": {"Vzz_1e21_V_per_m2": 1.3, "asymmetry": 0.06, "isotope": "17O", "quadrupole_coupling_size_MHz": 0.806, "highest_NQR_line_MHz": 0.242}, "S": {"Vzz_1e21_V_per_m2": -5.8, "asymmetry": 0.48, "isotope": "33S", "quadrupole_coupling_size_MHz": 9.73, "highest_NQR_line_MHz": 5.05}}}, "ground_state": {"method": "r²SCAN", "program": "dft", "energy_above_hull_meV_per_atom": 64, "magnetic_order": "none"}, "notes_on_the_results": {"notes": ["By Löwdin's projections, Cu1's d orbitals hold 9.75 electrons, and dxy + dx²−y² − (dxz + dyz)/2 − dz² is +0.03, with z along the axis of Vzz; Cu2's d orbitals hold 9.72 electrons, and dxy + dx²−y² − (dxz + dyz)/2 − dz² is +0.05, with z along the axis of Vzz. These counts move charge from anions to cations, so they compare only between sites with like neighbours, and to about 0.03 electron. A positive imbalance makes Vzz more positive, but uneven p orbitals, which aren't counted, often outweigh it.", "At Y, O1, O2 and S, a coarser mesh of k-points may change the gradient by up to a quarter, or by 0.04 × 10²¹ V/m² where it is small."]}, "run_times": {"this_property": ["r²SCAN single point with electric field gradients (15 atoms, 800 k-points): 22 s on 16 vCPUs (AMD EPYC).", "r²SCAN single point with electric field gradients (15 atoms, 392 k-points): 40 s on 4 vCPUs (AMD EPYC).", "r²SCAN single point (15 atoms, 392 k-points): 59 s on 4 vCPUs (AMD EPYC).", "Together these used 12 vCPU-minutes."]}}